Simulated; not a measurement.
{"material": "monolayer SnO on ZrC(100)", "family": "contacts to monolayer semiconductors", "design": {"channel": "SnO", "contact": "ZrC", "face": null}, "system": "monolayer SnO on ZrC(100)", "channel": "SnO", "contact": "ZrC", "contact_structure": "rock salt", "contact_face": "(100)", "method": "One unstrained sheet on a slab of the contact, relaxed in r²SCAN+rVV10 by our DFT code, with 0.1 eV of Gaussian smearing, from a structure that the learned potential PET-MAD had chosen and relaxed. The free sheet's HSE06 band edges, with spin–orbit shifts from r²SCAN in VASP, are placed by the electrostatic potential at the sheet's innermost atoms. The values are the cells' weighted mean.", "check_against_measurements": {"summary": "Against published spectra of 18 monolayers on clean conductors (such as those of Bruix et al.), hole barriers were 0.20 eV off (root mean square, and 0.64 at worst), and the change from one channel to another 0.13 eV off, while three monolayer transistors' electron barriers (Xing et al. and Liu et al.) were 0.16 to 0.63 eV under the calculated ones. The change from one contact to another is much less sure: in those spectra it was 0.23 eV off, no better than predicting no change (0.20), and in devices, mostly of thicker flakes that were calculated as one sheet, it was 0.34 eV off against 0.42, a gain that rests on one laboratory's series, with only 5 of 14 large calculated changes measured at half their size or more. One more measured contact gave no result, as its relaxation didn't settle. A later comparison, with one spectrum each of MoSSe, WSSe, PtTe₂, phosphorene, arsenene and PbI₂ (such as that of Sakano et al.), was worse: their hole barriers were 0.38 eV off (0.73 for phosphorene), and a change of channel 0.41 eV, against 0.73 for predicting none. Beyond those, only the dichalcogenides of Mo and W, PtSe₂, InSe and GaSe were compared. The other properties, the metallic compounds and most of the other contacts weren't.", "properties": {"electron barrier": {"bar": "missed, with an error of 0.23 eV in a change of contact in spectra, against 0.20 for predicting no change, though it met the bar in devices and, over all the spectra, for a change of channel", "least_change_taken_as_resolved": "0.45 eV"}, "hole barrier": {"bar": "missed, with an error of 0.23 eV in a change of contact in spectra, against 0.20 for predicting no change, though it met the bar in devices and, over all the spectra, for a change of channel", "least_change_taken_as_resolved": "0.45 eV"}}, "failed": {"a barrier's change between two contacts, against spectra": "an error in a change of 0.23 eV, against a bar of 0.40 and 0.20 for predicting no change, though it beat that against devices"}}, "limits": "This is an ideal, clean and static contact to an undoped sheet, unlike a metal that is evaporated straight onto one. The free sheet's edges are moved rigidly, which leaves out the contact's screening of the gap and the mixing of their states. Barriers read from transistors can be far lower. Only pure Fe, Co and Ni have spin, and no charge density wave is looked for, though a contact's free top layer can relax into one. The sheet can shift one thin slab's work function by up to about 0.3 eV.", "caution": "Some of these results are doubtful; see the notes after them.", "definitions": "The electron barrier is the sheet's conduction edge less the Fermi level, and the hole barrier the Fermi level less its valence edge. The spacing is between the two facing planes of atoms. The work of separation parts the two without letting either relax.", "free_sheet": {"structure": "litharge type", "lattice_A": [3.755, 3.755], "ionisation_energy_eV": 6.131, "electron_affinity_eV": 2.143}, "values": {"electron_barrier_eV": 1.899, "hole_barrier_eV": 2.089, "work_function_of_slab_underside_eV": 4.09, "vacuum_level_change_on_adding_sheet_eV": -0.008, "rigid_work_of_separation_J_per_m2": 0.543, "spacing_between_outer_planes_A": 3.013}, "cells": [{"contact_thickness": "4 planes", "contact_strains": [0.0099, 0.0099], "area_A2": 56.4, "weight": 0.5, "values": {"electron_barrier_eV": 1.844, "hole_barrier_eV": 2.144, "work_function_of_slab_underside_eV": 4.032, "vacuum_level_change_on_adding_sheet_eV": -0.006, "rigid_work_of_separation_J_per_m2": 0.545, "spacing_between_outer_planes_A": 3.016}, "largest_force_eV_per_A": 0.026, "structure_from_learned_potential": {"cell_A": [[7.51, 0.0, 0.0], [0.0, 7.51, 0.0], [0.0, 0.0, 26.508]], "symbols": ["Sn", "Sn", "O", "O", "Sn", "Sn", "O", "O", "Sn", "Sn", "O", "O", "Sn", "Sn", "O", "O", "Zr", "Zr", "Zr", "Zr", "Zr", "C", "C", "C", "C", "C", "Zr", "Zr", "Zr", "Zr", "Zr", "C", "C", "C", "C", "C", "Zr", "Zr", "Zr", "Zr", "Zr", "C", "C", "C", "C", "C", "Zr", "Zr", "Zr", "Zr", "Zr", "C", "C", "C", "C", "C"], "positions_A": [[7.424, 3.704, 19.408], [9.31, 5.483, 17.071], [7.4, 5.564, 18.145], [9.318, 3.664, 18.31], [7.427, 7.452, 19.315], [9.403, 9.341, 17.088], [7.45, 9.347, 18.152], [9.317, 7.427, 18.151], [11.178, 3.712, 19.508], [12.967, 5.573, 17.073], [11.133, 5.561, 18.293], [13.036, 3.755, 18.316], [11.178, 7.445, 19.415], [13.042, 9.423, 17.089], [11.222, 9.35, 18.343], [13.04, 7.479, 18.157], [6.009, 2.983, 13.953], [2.985, 1.5, 13.957], [0.001, -0.001, 13.898], [4.528, 6.009, 13.955], [1.5, 4.527, 13.958], [2.265, 6.795, 13.979], [6.797, 5.257, 13.972], [3.758, 3.753, 13.983], [0.715, 2.264, 13.976], [5.259, 0.712, 13.968], [0.751, 2.253, 11.664], [5.257, 0.751, 11.664], [2.253, 6.759, 11.664], [6.759, 5.257, 11.664], [3.755, 3.755, 11.664], [4.506, 6.008, 11.696], [1.502, 4.506, 11.696], [6.008, 3.004, 11.696], [3.004, 1.502, 11.696], [0.0, 7.51, 11.696], [3.004, 1.502, 9.351], [0.0, 0.0, 9.351], [4.506, 6.008, 9.351], [1.502, 4.506, 9.351], [6.008, 3.004, 9.351], [6.759, 5.257, 9.316], [3.755, 3.755, 9.316], [0.751, 2.253, 9.316], [5.257, 0.751, 9.316], [2.253, 6.759, 9.316], [5.257, 0.751, 7.067], [2.253, 6.759, 7.067], [6.759, 5.257, 7.067], [3.755, 3.755, 7.067], [0.751, 2.253, 7.067], [1.502, 4.506, 7.0], [6.008, 3.004, 7.0], [3.004, 1.502, 7.0], [0.0, 0.0, 7.0], [4.506, 6.008, 7.0]]}, "structure_after_dft": {"cell_A": [[7.51, 0.0, 0.0], [0.0, 7.51, 0.0], [0.0, 0.0, 26.508]], "symbols": ["Sn", "Sn", "O", "O", "Sn", "Sn", "O", "O", "Sn", "Sn", "O", "O", "Sn", "Sn", "O", "O", "Zr", "Zr", "Zr", "Zr", "Zr", "C", "C", "C", "C", "C", "Zr", "Zr", "Zr", "Zr", "Zr", "C", "C", "C", "C", "C", "Zr", "Zr", "Zr", "Zr", "Zr", "C", "C", "C", "C", "C", "Zr", "Zr", "Zr", "Zr", "Zr", "C", "C", "C", "C", "C"], "positions_A": [[7.474, 3.734, 19.351], [9.364, 5.51, 17.01], [7.436, 5.602, 18.088], [9.37, 3.686, 18.267], [7.474, 7.492, 19.242], [9.459, 9.382, 17.008], [7.514, 9.379, 18.084], [9.363, 7.452, 18.084], [11.228, 3.737, 19.461], [13.006, 5.601, 17.01], [11.179, 5.593, 18.262], [13.086, 3.787, 18.268], [11.229, 7.49, 19.349], [13.095, 9.474, 17.008], [11.281, 9.389, 18.27], [13.095, 7.53, 18.085], [6.004, 2.973, 13.995], [2.972, 1.502, 13.995], [-0.002, -0.001, 13.92], [4.534, 6.005, 13.994], [1.501, 4.536, 13.994], [2.25, 6.796, 14.003], [6.796, 5.257, 14.002], [3.751, 3.752, 14.021], [0.707, 2.251, 14.003], [5.256, 0.708, 14.002], [0.751, 2.253, 11.693], [5.257, 0.751, 11.693], [2.253, 6.759, 11.693], [6.759, 5.257, 11.693], [3.755, 3.755, 11.693], [4.506, 6.008, 11.708], [1.502, 4.506, 11.708], [6.008, 3.004, 11.708], [3.004, 1.502, 11.708], [0.0, 7.51, 11.708], [3.004, 1.502, 9.372], [0.0, 0.0, 9.372], [4.506, 6.008, 9.372], [1.502, 4.506, 9.372], [6.008, 3.004, 9.372], [6.759, 5.257, 9.344], [3.755, 3.755, 9.344], [0.751, 2.253, 9.344], [5.257, 0.751, 9.344], [2.253, 6.759, 9.344], [5.257, 0.751, 7.103], [2.253, 6.759, 7.103], [6.759, 5.257, 7.103], [3.755, 3.755, 7.103], [0.751, 2.253, 7.103], [1.502, 4.506, 7.052], [6.008, 3.004, 7.052], [3.004, 1.502, 7.052], [0.0, 0.0, 7.052], [4.506, 6.008, 7.052]]}}, {"contact_thickness": "5 planes", "contact_strains": [0.0099, 0.0099], "area_A2": 56.4, "weight": 0.5, "values": {"electron_barrier_eV": 1.955, "hole_barrier_eV": 2.034, "work_function_of_slab_underside_eV": 4.148, "vacuum_level_change_on_adding_sheet_eV": -0.01, "rigid_work_of_separation_J_per_m2": 0.541, "spacing_between_outer_planes_A": 3.009}, "largest_force_eV_per_A": 0.029, "structure_from_learned_potential": {"cell_A": [[7.51, 0.0, 0.0], [0.0, 7.51, 0.0], [0.0, 0.0, 28.861]], "symbols": ["Sn", "Sn", "O", "O", "Sn", "Sn", "O", "O", "Sn", "Sn", "O", "O", "Sn", "Sn", "O", "O", "Zr", "Zr", "Zr", "Zr", "Zr", "C", "C", "C", "C", "C", "Zr", "Zr", "Zr", "Zr", "Zr", "C", "C", "C", "C", "C", "Zr", "Zr", "Zr", "Zr", "Zr", "C", "C", "C", "C", "C", "Zr", "Zr", "Zr", "Zr", "Zr", "C", "C", "C", "C", "C", "Zr", "Zr", "Zr", "Zr", "Zr", "C", "C", "C", "C", "C"], "positions_A": [[5.924, 2.947, 21.668], [7.899, 4.834, 19.44], [5.947, 4.84, 20.503], [7.812, 2.919, 20.502], [5.92, 6.705, 21.762], [7.805, 8.485, 19.424], [5.897, 8.566, 20.504], [7.814, 6.666, 20.666], [9.674, 2.937, 21.766], [11.538, 4.915, 19.442], [9.719, 4.842, 20.697], [11.538, 2.972, 20.51], [9.675, 6.715, 21.861], [11.466, 8.575, 19.426], [9.63, 8.563, 20.644], [11.533, 6.757, 20.668], [6.008, 3.003, 16.249], [3.024, 1.503, 16.305], [-0.003, 0.02, 16.308], [4.506, 5.988, 16.303], [1.482, 4.504, 16.308], [2.255, 6.756, 16.34], [6.724, 5.268, 16.332], [3.758, 3.714, 16.324], [0.763, 2.29, 16.336], [5.295, 0.75, 16.328], [0.751, 2.253, 14.015], [5.257, 0.751, 14.015], [2.253, 6.759, 14.015], [6.759, 5.257, 14.015], [3.755, 3.755, 14.015], [4.506, 6.008, 14.049], [1.502, 4.506, 14.049], [6.008, 3.004, 14.049], [3.004, 1.502, 14.049], [0.0, 7.51, 14.049], [3.004, 1.502, 11.679], [0.0, 0.0, 11.679], [4.506, 6.008, 11.679], [1.502, 4.506, 11.679], [6.008, 3.004, 11.679], [6.759, 5.257, 11.677], [3.755, 3.755, 11.677], [0.751, 2.253, 11.677], [5.257, 0.751, 11.677], [2.253, 6.759, 11.677], [5.257, 0.751, 9.356], [2.253, 6.759, 9.356], [6.759, 5.257, 9.356], [3.755, 3.755, 9.356], [0.751, 2.253, 9.356], [1.502, 4.506, 9.324], [6.008, 3.004, 9.324], [3.004, 1.502, 9.324], [0.0, 0.0, 9.324], [4.506, 6.008, 9.324], [0.0, 7.51, 7.072], [4.506, 6.008, 7.072], [1.502, 4.506, 7.072], [6.008, 3.004, 7.072], [3.004, 1.502, 7.072], [3.755, 3.755, 7.0], [0.751, 2.253, 7.0], [5.257, 0.751, 7.0], [2.253, 6.759, 7.0], [6.759, 5.257, 7.0]]}, "structure_after_dft": {"cell_A": [[7.51, 0.0, 0.0], [0.0, 7.51, 0.0], [0.0, 0.0, 28.861]], "symbols": ["Sn", "Sn", "O", "O", "Sn", "Sn", "O", "O", "Sn", "Sn", "O", "O", "Sn", "Sn", "O", "O", "Zr", "Zr", "Zr", "Zr", "Zr", "C", "C", "C", "C", "C", "Zr", "Zr", "Zr", "Zr", "Zr", "C", "C", "C", "C", "C", "Zr", "Zr", "Zr", "Zr", "Zr", "C", "C", "C", "C", "C", "Zr", "Zr", "Zr", "Zr", "Zr", "C", "C", "C", "C", "C", "Zr", "Zr", "Zr", "Zr", "Zr", "C", "C", "C", "C", "C"], "positions_A": [[5.972, 2.986, 21.582], [7.954, 4.875, 19.346], [6.012, 4.872, 20.423], [7.86, 2.946, 20.424], [5.972, 6.738, 21.689], [7.861, 8.516, 19.348], [5.934, 8.605, 20.428], [7.868, 6.69, 20.603], [9.727, 2.983, 21.687], [11.592, 4.966, 19.346], [9.777, 4.882, 20.607], [11.592, 3.023, 20.424], [9.725, 6.74, 21.797], [11.505, 8.604, 19.348], [9.678, 8.597, 20.6], [11.584, 6.789, 20.606], [6.006, 3.003, 16.267], [3.032, 1.5, 16.338], [-0.002, 0.03, 16.339], [4.503, 5.977, 16.34], [1.47, 4.505, 16.34], [2.249, 6.756, 16.365], [6.714, 5.255, 16.347], [3.754, 3.711, 16.346], [0.749, 2.29, 16.347], [5.294, 0.751, 16.346], [0.751, 2.253, 14.038], [5.257, 0.751, 14.038], [2.253, 6.759, 14.038], [6.759, 5.257, 14.038], [3.755, 3.755, 14.038], [4.506, 6.008, 14.062], [1.502, 4.506, 14.062], [6.008, 3.004, 14.062], [3.004, 1.502, 14.062], [0.0, 7.51, 14.062], [3.004, 1.502, 11.707], [0.0, 0.0, 11.707], [4.506, 6.008, 11.707], [1.502, 4.506, 11.707], [6.008, 3.004, 11.707], [6.759, 5.257, 11.701], [3.755, 3.755, 11.701], [0.751, 2.253, 11.701], [5.257, 0.751, 11.701], [2.253, 6.759, 11.701], [5.257, 0.751, 9.376], [2.253, 6.759, 9.376], [6.759, 5.257, 9.376], [3.755, 3.755, 9.376], [0.751, 2.253, 9.376], [1.502, 4.506, 9.344], [6.008, 3.004, 9.344], [3.004, 1.502, 9.344], [0.0, 0.0, 9.344], [4.506, 6.008, 9.344], [0.0, 7.51, 7.107], [4.506, 6.008, 7.107], [1.502, 4.506, 7.107], [6.008, 3.004, 7.107], [3.004, 1.502, 7.107], [3.755, 3.755, 7.057], [0.751, 2.253, 7.057], [5.257, 0.751, 7.057], [2.253, 6.759, 7.057], [6.759, 5.257, 7.057]]}}], "notes_on_the_results": {"notes": ["some of the sheet's atoms lie about a bond's length from the contact's, so mixed states may lie in its gap"]}, "run_times": ["starting structure from the learned potential PET-MAD, 2 runs (56 to 66 atoms): 54 to 75 s each on 16 vCPUs (AMD EPYC).", "r²SCAN+rVV10 relaxation in our DFT code, 2 runs (56 to 66 atoms): 96 to 157 s each on 16 vCPUs (AMD EPYC).", "r²SCAN+rVV10 single point in our DFT code, 2 runs (56 to 66 atoms): 105 to 163 s each on 16 vCPUs (AMD EPYC, Intel Xeon).", "r²SCAN+rVV10 single points on the whole and its two parts in our DFT code, 2 runs (56 to 66 atoms): 107 to 118 s each on 16 vCPUs (AMD EPYC)."]}